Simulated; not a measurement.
{"formula": "FeAl2Se3S", "space_group": "P1", "property": "lattice thermal conductivity", "of": {"temperature_K": 600}, "method": {"name": "the phonons' Boltzmann equation with three-phonon, four-phonon and isotope scattering but none by spins, and wave-like tunnelling between branches, on forces from r²SCAN", "program": "The DFT code, phono3py 4.13 and FourPhonon 1.3, with our own scripts for the force constants", "known_error": "In our test of r²SCAN near 300 K on 44 crystals that are bonded in three dimensions, it lay typically 13% above single crystals' measured values and 50% above polycrystals', and one in ten was off by a factor of 2. None of those was a metal or a magnet, or held hydrogen."}, "notes": ["Se and S are ordered here on sites with like surroundings, over which a real sample may mix them at random. The conductivity is the ordered model's. Scattering by disorder is left out, so the disordered alloy's may be several times lower, above all where it mixes unlike masses.", "The conductivity is a mean over directions, for the perfect lattice as it is at 0 K, whether or not that survives to this temperature.", "The force constants were fitted to the forces in 142 randomly displaced supercells, with Born charges found by perturbation theory with PBEsol+U, on the crystal as relaxed in that, with a U of 3.5 eV on Fe.", "The forces are those of the antiferromagnetic state that was calculated, at 0 K. Heat that the spins carry is left out, and so is their scattering of phonons. That scattering would lower the lattice's part, above all where the spins are disordered. In our test at 300 K, MnF₂, MnO and MnTe, and NiO and Fe₂O₃ with a U, came out at 0.7 to 1.4 times their measured conductivities, but Cr₂O₃ at 3.4 times.", "The strongest bonds set the cubic forces' share, which says little of a loosely held atom.", "The carriers' medians are weighted by the heat that each mode carries, and that of the free path needn't be the product of the other two. These medians follow whichever modes still carry the heat, so more scattering can raise them.", "Branches are counted from the lowest at each wavevector.", "The phonons' mesh has 1,573 wavevectors, and a listed mode's share of the heat is that of all its equivalent wavevectors together. The modes nearest Γ also stand for the longer waves that the mesh misses, so their shares, and those of the lowest frequencies, depend on the mesh. The four-phonon rates are sampled at random, so the lifetime and share of a mode that is scattered mostly that way can be far off.", "Tunnelling between branches is in the conductivity, and is left out of the shares of the heat and of the medians.", "An element's sites are numbered in the order in which the structure lists them.", "The heat capacity and the diffusivity too are the vibrations' alone.", "Wavevectors q are in the reciprocal axes of the conventional cell.", "The remaining notes are on the crystal's structure and ground state.", "r²SCAN can choose the wrong magnetic order, or give one to a crystal that really has none."], "caution": "The crystal's structure or ground state is in some doubt; see the notes after the results.", "values": {"conductivity_W_per_m_K": 3.3, "conductivity_by_axis_W_per_m_K": {"a": 3.0, "b": 3.1, "c": 3.5}, "principal_conductivities_W_per_m_K": [3.0, 3.0, 4.0], "isotopically_pure_conductivity_W_per_m_K": 3.4, "conductivity_in_100_nm_grains_W_per_m_K": 2.2, "conductivity_by_axis_within_one_100_nm_grain_W_per_m_K": {"a": 1.9, "b": 2.0, "c": 2.3}, "frequency_below_which_heat_is_carried_in_100_nm_grains_cm-1": {"50%": 49, "90%": 107}, "percent_of_heat_by_the_lowest_three_branches_in_100_nm_grains": 81, "lattice_thermal_diffusivity_mm2_per_s": 2.0, "isochoric_heat_capacity_MJ_per_m3_K": 1.7, "heat_carriers": {"median_free_path_nm": 48, "median_speed_km_per_s": 2.6, "median_lifetime_ps": 17, "percent_of_heat_capacity_that_carries_half_the_heat": 0.8}, "frequency_below_which_heat_is_carried_cm-1": {"50%": 40, "90%": 88}, "percent_of_heat_by_frequency_cm-1": {"0 to 20": 15, "20 to 40": 34, "40 to 60": 29, "60 to 80": 10, "80 to 100": 4, "100 to 120": 3, "over 120": 5}, "percent_of_heat_by_branch": {"1": 34, "2": 31, "3": 23, "4": 2, "5": 1, "6": 2, "7 to 21": 7}, "modes_that_carry_the_most_heat": [{"branch": 1, "at": "q = (1/13, 0, 0)", "equivalent_wavevectors": 2, "frequency_cm-1": 10, "speed_km_per_s": 3.3, "lifetime_ps": 95, "percent_of_heat": 1.7}, {"branch": 1, "at": "q = (0, 1/11, 0)", "equivalent_wavevectors": 2, "frequency_cm-1": 13, "speed_km_per_s": 2.8, "lifetime_ps": 110, "percent_of_heat": 1.6}, {"branch": 3, "at": "q = (0, 1/11, −1/11)", "equivalent_wavevectors": 2, "frequency_cm-1": 26, "speed_km_per_s": 4.3, "lifetime_ps": 44, "percent_of_heat": 1.5}, {"branch": 3, "at": "q = (1/13, 0, 0)", "equivalent_wavevectors": 2, "frequency_cm-1": 23, "speed_km_per_s": 4.4, "lifetime_ps": 48, "percent_of_heat": 1.5}, {"branch": 1, "at": "q = (0, 1/11, −1/11)", "equivalent_wavevectors": 2, "frequency_cm-1": 12, "speed_km_per_s": 2.9, "lifetime_ps": 88, "percent_of_heat": 1.4}, {"branch": 3, "at": "q = (0, 0, 1/11)", "equivalent_wavevectors": 2, "frequency_cm-1": 23, "speed_km_per_s": 4.0, "lifetime_ps": 50, "percent_of_heat": 1.3}, {"branch": 3, "at": "q = (0, 1/11, 0)", "equivalent_wavevectors": 2, "frequency_cm-1": 28, "speed_km_per_s": 4.5, "lifetime_ps": 32, "percent_of_heat": 1.3}, {"branch": 1, "at": "q = (1/13, 0, −1/11)", "equivalent_wavevectors": 2, "frequency_cm-1": 11, "speed_km_per_s": 2.2, "lifetime_ps": 140, "percent_of_heat": 1.2}], "heat_capacity_weighted_anharmonic_linewidth_percent_of_frequency": 2.4, "cubic_forces_at_classical_thermal_displacements_percent_of_harmonic": 26, "four_phonon_percent_of_heat_carrying_phonons_scattering": 17, "tunnelling_percent_of_conductivity": 3}, "structure": {"cell": {"a": 5.559, "b": 5.622, "c": 6.581, "alpha": 115.2, "beta": 114.11, "gamma": 90.72}, "sites": [["Fe", "1a", 0, 0, 0], ["Al", "1a", 0.5156, 0.5148, 0.0051], ["Al", "1a", 0.7574, 0.269, 0.5118], ["Se", "1a", 0.1368, 0.1341, 0.7443], ["Se", "1a", 0.3894, 0.882, 0.2686], ["Se", "1a", 0.8932, 0.4051, 0.2689], ["S", "1a", 0.6382, 0.6209, 0.7582]], "relaxed_in": "r²SCAN", "starting_structure": "a calculated one from the Open Quantum Materials Database"}, "ground_state": {"method": "r²SCAN", "program": "dft", "energy_above_hull_meV_per_atom": 18, "magnetic_order": "antiferromagnetic"}, "notes_on_the_results": {"notes": ["The direction of the lowest principal value lies 11° from a.", "The conductivity would be 21% higher without four-phonon scattering, and unchanged in the relaxation-time approximation.", "Our own correction for the longest sound waves, which phono3py's mesh samples poorly, gives 12% of the conductivity.", "The grains' walls are taken to scatter every phonon. The conductivity in grains includes 0.11 W/(m K) of tunnelling, which was calculated again with the walls' scattering added to the modes' widths. The values by axis within one grain include tunnelling.", "Tunnelling isn't calculated again for the mean values without four-phonon scattering and with one isotope of each element, but is held at 0.11 W/(m K).", "By the fitted force constants, the lowest optical mode at Γ is 87 cm⁻¹, with 71% of its kinetic energy on Se (32% on Se2 and 25% on Se3) and 20% on Fe; and the lowest mode of the waves that double the cell, at q = (0, 1/2, 0), is 51 cm⁻¹, with 64% of its kinetic energy on Se (27% on Se1 and 23% on Se3), 21% on Fe and 11% on Al. A mode can be low because its atoms are heavy, so these shares needn't show which atom is held most loosely.", "A separate calculation of its harmonic spectrum, by frozen waves, found no imaginary mode at its own wavevectors.", "The remaining notes are on the crystal's structure and ground state.", "Without a U, the gap in r²SCAN of a compound with moments on an open d shell can be several times too narrow."]}, "run_times": {"this_property": ["Drawing of randomly displaced supercells: 2 s on 4 vCPUs (Intel Xeon).", "r²SCAN single point, 146 runs (spin-polarised): from 30 s (42 atoms, 2×2×2 k-mesh) to 6.8 min (70 atoms, 12 k-points) on 16 vCPUs (Intel Xeon), summing to 4.3 h.", "PBEsol+U single point, 4 runs (14 atoms, spin-polarised): from 24 s (18 k-points, light settings) to 61 s (32 k-points) on 4 vCPUs (Intel Xeon), summing to 2.7 min.", "PBEsol+U single point (14 atoms, 140 k-points, spin-polarised): 22 s on 16 vCPUs (Intel Xeon).", "PBEsol+U search for the lowest filling of the orbitals, 2 runs (14 atoms, 12 k-points, spin-polarised, light settings): 47 s to 1.7 min each on 4 vCPUs (Intel Xeon).", "PBEsol+U relaxation (14 atoms, 32 k-points, spin-polarised, 6 steps): 19 s on 16 vCPUs (Intel Xeon).", "PBEsol+U single point with band energies, 2 runs (14 atoms, 140 k-points, spin-polarised): 26 s (bands at 21 k-points) and 48 s (bands at 101 k-points) on 16 vCPUs (Intel Xeon).", "PBEsol+U DFPT permittivity and Born charges with their ground state (14 atoms, 60 k-points, 480-point k-mesh for the field's response in a reduced basis, spin-polarised): 7.8 min on 32 vCPUs (Intel Xeon).", "phono3py and FourPhonon, phonon Boltzmann transport with three-phonon scattering and randomly sampled four-phonon processes, after a fit of force constants to given forces (7 atoms, 1,573 three-phonon q-points): 10 min on 16 vCPUs (AMD EPYC).", "Together these used 77 vCPU-hours."]}}